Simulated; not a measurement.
{"formula": "CePdI6", "space_group": "P-31m", "property": "effective masses", "method": {"name": "r²SCAN+rVV10 without spin–orbit coupling or phonons, as the bare bands' conductivity masses, averaged over each edge's carriers at 300 K", "program": "The DFT code and BoltzTraP2 26.3.1"}, "notes": ["A carrier's mass is the harmonic mean over directions.", "The distance to the next band is the least at one k-point, among the states within 0.1 eV of the edge.", "The masses are averaged over magnetic domains.", "Spin–orbit coupling on its heavy atoms can change the masses markedly.", "The moments are held in their order, which a real crystal may have lost at 300 K. Another order, even of nearly the same energy, can halve or double a heavy mass.", "Values are capped at 50 mₑ. A heavier mass is only rough, and the interpolation's noise can make it far too light.", "The remaining notes are on the crystal's structure and ground state.", "r²SCAN leaves the 4f electron of trivalent Ce at the Fermi level, which can make an insulator a metal. A partly filled 4f shell has several states in r²SCAN, and a calculation can end in one that is up to 0.1 eV per atom above the lowest.", "Without a U, the gap in r²SCAN+rVV10 of a compound with moments on an open d shell can be several times too narrow.", "r²SCAN+rVV10 can choose the wrong magnetic order, or give one to a crystal that really has none."], "caution": "Some of these results are doubtful; see the notes after them.", "structure": {"cell": {"a": 7.207, "c": 6.972}, "sites": [["Ce", "1a", 0, 0, 0], ["Pd", "1b", 0, 0, 0.5], ["I", "6k", 0.3261, 0, 0.2707]], "relaxed_in": "r²SCAN+rVV10", "starting_structure": "a calculated one from the Alexandria database"}, "values": {"electron_mass_mₑ": 49, "electron_masses_by_direction_mₑ": {"in the ab plane": "over 50", "along c": 19}, "electron_density_of_states_mass_mₑ": 22, "effective_density_of_conduction_states_at_300_K_per_cm3": 2.6e+21, "distance_to_the_next_conduction_band_of_its_spin_eV": 0.01, "hole_mass_mₑ": 4.4, "hole_masses_by_direction_mₑ": {"in the ab plane": 6.0, "along c": 2.8}, "hole_density_of_states_mass_mₑ": 7.1, "effective_density_of_valence_states_at_300_K_per_cm3": 4.7e+20, "distance_to_the_next_valence_band_of_its_spin_eV": 0.0}, "ground_state": {"method": "r²SCAN+rVV10", "program": "dft", "energy_above_hull_meV_per_atom": 86, "magnetic_order": "antiferromagnetic"}, "notes_on_the_results": {"notes": ["Electrons: 250 mₑ in the ab plane and 18.6 along c, with a harmonic mean of 48.6. Their density-of-states mass, with all bands and valleys, is 21.9 mₑ. At the edge's own wavevector, the next band of its spin lies 0.08 eV higher. Among the states within 0.1 eV of the edge, that vertical distance falls to about 0.01 eV.", "The gap of these bands, 0.47 eV, is well under HSE06's, 1.22, so their edges may be other states than the real ones, or have other shapes.", "The conduction band may be cerium's 4f, which r²SCAN misplaces.", "The magnetic cell is twice as large as the crystal's primitive cell. That folds the bands, so the next band can be the same one, brought from another wavevector.", "The remaining notes are on the crystal's structure and ground state.", "In its magnetic order, a distortion strains the crystal by up to 0.6% and shifts atoms by up to 0.03 Å, which is averaged out in the structure that is given.", "The ground state's band edges weren't searched for again with spin–orbit coupling, so its gap with that may be too wide.", "Its Ce comes out tetravalent, with no moment, which is doubtful in a compound without N, O, F or Cl: in our tests Ce was trivalent in all 30 such compounds that had a gap and a measured structure, though most of their formulas ask for that. So the real crystal, if it exists, may have moments on Ce, and then a narrower gap or none, whatever the method's usual error."], "on_the_method": {"known_error": "We have no test on magnets or on bands as narrow as its electrons' and holes', whose masses depend strongly on the functional, and whose real carriers often hop as small polarons."}}, "run_times": {"this_property": ["r²SCAN+rVV10 single point with band energies, 6 runs (16 atoms, 96 k-points, spin-polarised): from 43 s (bands at 1 k-point) to 5.8 min (bands at 320 k-points) on 16 vCPUs (Intel Xeon), summing to 16 min.", "BoltzTraP2, band interpolation and Boltzmann transport (16 atoms, 34 bands, 446 irreducible k-points): 6 s on 4 vCPUs (AMD EPYC).", "Together these used 4.2 vCPU-hours."]}}